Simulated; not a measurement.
{"material": "amorphous Si₈₅Sr₁₅ oxynitride with 52% N", "nominal_atomic_percent": {"N": 30.93, "O": 28.55, "Si": 34.44, "Sr": 6.08}, "how_its_cells_were_made": "The learned potential PET-MAD-S 1.6 cooled 6 melts of about 99 atoms (starting temperature 3800 to 4200 K) at 84 to 93 K/ps, with its pressure corrected to DFT's, to 45% of their starting temperature, and then to 300 K in a few ps. VASP, in r²SCAN+rVV10 without spin, then relaxed each glass's atoms and volume at 0 K. Springs kept the hot anions from pairing. So fast a quench leaves more disorder than a real glass has, and the composition may really crystallise or unmix.", "cell": "Number 4 of 6. One cell's values scatter about the glass's.", "atoms_in_the_cell": {"N": 30, "O": 27, "Si": 33, "Sr": 6}, "structure": {"method": "A learned potential's quench, last relaxed in r²SCAN+rVV10 by our DFT code.", "cubic_cell_side_angstrom": 10.826, "positions_angstrom": {"N": [[7.96, 1.55, 1.02], [7.7, 2.65, 3.59], [0.02, 8.49, 6.48], [1.93, 6.58, 9.97], [6.24, 3.31, 8.25], [10.08, 6.14, 2.44], [6.14, 4.79, 10.75], [10.14, 3.34, 1.66], [8.02, 4.49, 1.62], [3.93, 9.14, 3.32], [0.3, 6.25, 4.75], [8.36, 4.48, 8.82], [2.28, 8.31, 4.91], [0.73, 2.34, 3.96], [4.14, 1.2, 7.39], [10.35, 0.07, 0.32], [9.21, 8.15, 4.08], [5.87, 4.4, 4.9], [9.52, 10.12, 7.72], [3.75, 6.06, 3.66], [4.66, 9.72, 5.94], [6.52, 8.95, 4.08], [1.59, 1.78, 1.3], [1.91, 7.02, 2.37], [8.72, 7.3, 8.5], [2.0, 6.57, 7.07], [1.59, 4.51, 2.6], [3.66, 5.26, 0.83], [2.39, 1.16, 9.54], [4.24, 2.54, 0.38]], "O": [[5.68, 9.02, 1.31], [5.88, 0.38, 2.86], [10.75, 5.5, 8.28], [6.08, 6.02, 2.66], [8.49, 5.31, 4.49], [7.93, 0.1, 9.72], [2.46, 0.27, 4.75], [1.53, 10.69, 7.43], [0.28, 8.07, 8.98], [1.78, 2.61, 7.23], [6.12, 1.21, 5.29], [1.77, 3.73, 10.41], [10.73, 0.28, 5.39], [1.87, 9.77, 0.75], [7.42, 6.99, 0.72], [3.9, 4.56, 9.34], [8.18, 9.45, 0.9], [6.78, 8.36, 6.94], [8.26, 0.07, 3.97], [5.37, 6.96, 5.31], [8.74, 1.86, 8.01], [6.25, 6.17, 8.42], [0.61, 10.63, 2.87], [6.71, 0.18, 7.51], [6.52, 8.53, 9.64], [9.82, 5.73, 10.7], [8.22, 3.48, 6.15]], "Si": [[6.95, 1.13, 3.88], [7.83, 3.23, 7.71], [8.41, 2.83, 1.98], [6.64, 4.72, 9.13], [8.69, 0.18, 0.42], [0.86, 2.93, 2.41], [8.14, 9.3, 4.0], [7.02, 7.59, 8.35], [6.81, 5.58, 1.29], [1.19, 7.37, 5.85], [8.23, 0.29, 8.15], [7.47, 3.99, 4.73], [0.8, 5.94, 3.12], [2.49, 1.29, 7.85], [9.49, 6.53, 4.05], [1.18, 6.61, 8.5], [6.95, 8.51, 0.42], [5.47, 9.61, 2.84], [2.63, 5.14, 10.26], [5.35, 5.78, 4.15], [4.62, 4.1, 0.03], [3.28, 9.7, 4.85], [5.33, 0.43, 6.53], [0.93, 0.15, 1.27], [0.95, 0.72, 4.19], [9.6, 4.95, 1.34], [3.02, 7.67, 3.51], [2.63, 2.23, 10.81], [0.14, 10.2, 6.68], [9.38, 5.76, 9.1], [9.89, 8.43, 7.92], [5.81, 8.46, 5.6], [2.92, 5.52, 2.27]], "Sr": [[2.54, 9.35, 9.43], [4.14, 3.9, 6.88], [0.16, 3.75, 5.92], [0.05, 8.11, 0.8], [10.59, 2.33, 9.96], [5.6, 1.21, 9.74]]}}, "density": {"method": "The volume that VASP's r²SCAN+rVV10 gave after the learned potential's quench.", "known_error": "It was 4% from the measured density (root mean square) in 45 oxide glasses and dense films.", "g_per_cm3": 3.02}, "thermal_conductivity": {"method": "Calculated by the harmonic theory of Allen and Feldman, in r²SCAN+rVV10 without spin, by our plane-wave PAW DFT code. That relaxed the cell's atoms again at its volume, to 0.003 eV/Å, and found its force constants by perturbation theory, at 500 eV and Γ. They were interpolated to 4×4×4 wavevectors, with the long-ranged forces of the Born charges. A mode's diffusivity sums its couplings to the others by the heat flux, and we gave that sum's delta function a Gaussian's standard deviation of 1.6 meV, which is four spacings of the lower half of the modes. The modes have Bose–Einstein statistics, and the structure is frozen at every temperature. Anharmonicity, the long free paths of sound waves, any electrons' heat and a film's interfaces are left out.", "known_error": "It usually reads low, and it failed its check on films. For about 55 bulk oxide glasses at room temperature, it gave a median 0.8 of the measured value, and 0.65 to 1.1 for eight in ten. About a quarter of those were measured as diffusivities, which we multiplied by our own heat capacities. For 19 oxide and nitride films the median was 0.8 too, but that range was 0.5 to 1.6, and it predicted the changes between one laboratory's films no better than assuming none. In–Zn and In–Ga–Zn oxides read 0.45 to 0.75, and no oxide of Hf or Zr could be checked. Other temperatures are nearly unchecked, and the cold values can be much lower still, as Si₃N₄'s was at 100 K.", "at_300_k_w_per_m_k": 0.975, "along_x_y_and_z_at_300_k_w_per_m_k": [0.932, 0.997, 0.994], "by_temperature_w_per_m_k": {"100 K": 0.405, "150 K": 0.614, "200 K": 0.77, "250 K": 0.886, "300 K": 0.975, "400 K": 1.1, "500 K": 1.17, "600 K": 1.22}}, "dielectric_response": {"method": "Perturbation theory in r²SCAN+rVV10 by our DFT code, on a shifted 2×2×2 mesh, with the ions' part from the harmonic modes at Γ. One soft mode can dominate that part in a cell.", "known_error": "These weren't themselves checked against measurements. In 356 oxide cells both constants were a median 2% above those of a method in VASP, whose static constant erred by about 25% against measured oxides. That one was 1.6 to 1.8 times too high for five of nine films with much La or Zr, and only 0.4 to 0.6 of the four highest measured constants, those of Nb₂O₅, SrTa₂O₆, LaLuO₃ and a bismuth borate.", "electronic_dielectric_constant": 3.14, "static_dielectric_constant": 8.08, "mean_born_charges_e": {"N": -2.21, "O": -1.92, "Si": 3.14, "Sr": 2.47}}, "run_times": ["r²SCAN+rVV10 relaxation, perturbation theory with a field and Allen–Feldman sums in our DFT code (96 atoms): 355 s on 16 vCPUs (AMD EPYC)."]}